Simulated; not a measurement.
{"formula": "Mn4O7", "space_group": "P-1", "property": "effective masses", "method": {"name": "r²SCAN+U without spin–orbit coupling or phonons, as the bare bands' conductivity masses, averaged over each edge's carriers at 300 K", "program": "The DFT code and BoltzTraP2 26.3.1", "known_error": "Our tests don't cover masses that fail their checks, or that are from a gap under 0.1 eV."}, "notes": ["Carrier masses, by BoltzTraP2 on the DFT code's bands in r²SCAN+U without spin–orbit coupling, whose gap is 0.06 eV. They are averaged over the carriers in all of a band edge's valleys at 300 K, with one relaxation time. Below, k is in the reciprocal axes of the conventional cell. The figures in these notes are only a guide, and aren't given as values.", "These masses can depend strongly on the U, and with the same U two codes differed by a quarter in one of our tests. Real carriers in such a crystal may hop as small polarons, which are left out.", "The remaining notes are on the crystal's structure and ground state.", "In our tests on oxides, the gap in r²SCAN with a U missed measured ones by 0.5 eV on average, and was about as often too wide as too narrow.", "r²SCAN+U can choose the wrong magnetic order, or give one to a crystal that really has none."], "caution": "Some of these results are doubtful; see the notes after them.", "structure": {"cell": {"a": 5.331, "b": 6.894, "c": 7.22, "alpha": 61.42, "beta": 72.04, "gamma": 75.95}, "sites": [["Mn", "2i", 0.1606, 0.0947, 0.2698], ["Mn", "2i", 0.1999, 0.0922, 0.7653], ["Mn", "2i", 0.2818, 0.6308, 0.5871], ["Mn", "2i", 0.2904, 0.6316, 0.0852], ["O", "2i", 0.0052, 0.1694, 0.0324], ["O", "2i", 0.0805, 0.378, 0.2658], ["O", "2i", 0.1572, 0.7898, 0.3078], ["O", "2i", 0.2193, 0.9335, 0.5579], ["O", "2i", 0.3588, 0.3517, 0.5786], ["O", "2i", 0.3959, 0.5304, 0.8415], ["O", "2i", 0.4884, 0.8945, 0.8737]], "relaxed_in": "r²SCAN+U (U = 1.7 eV on Mn)", "starting_structure": "a calculated one from the Open Quantum Materials Database"}, "values": {"electron_mass_mₑ": null, "hole_mass_mₑ": null}, "ground_state": {"method": "r²SCAN+U", "program": "dft", "energy_above_hull_meV_per_atom": 36, "magnetic_order": "ferromagnetic", "kind_of_order_is_decided_in_this_method": false}, "notes_on_the_results": {"notes": ["Electrons, whose edge lies at the zone-boundary point k = (0, 0, 0.5): 1.05 mₑ at 14° from the normal to the ac plane, 1.89 at 11° from the normal to the bc plane and 4.53 at 15° from c, with a harmonic mean of 1.76. Their density-of-states mass, that of one band with both spins which would hold as many carriers as all their valleys do, is 2.09 mₑ. At the edge's own wavevector, the next band of its spin lies 0.27 eV higher. Among the states within 0.1 eV of the edge, that vertical distance falls to about 0.09 eV. The other spin's edge lies about 1.48 eV higher.", "Holes, whose edge lies at a point near k = (0.42, 0.07, −0.33): 1.01 mₑ at 19° from b, 1.62 at 12° from the normal to the ab plane and 2.37 at 19° from the normal to the bc plane, with a harmonic mean of 1.47. Their density-of-states mass, that of one band with both spins which would hold as many carriers as all their valleys do, is 1.27 mₑ. At the edge's own wavevector, the next band of its spin lies 0.58 eV lower. Among the states within 0.1 eV of the edge, that vertical distance falls to about 0.30 eV. The other spin's edge lies about 1.53 eV lower.", "With a gap under 0.1 eV the masses are unsure, since a slight error in the levels could close it, or change a light mass greatly.", "The remaining notes are on the crystal's structure and ground state.", "Started from a learned potential's guess instead, DFT relaxes the crystal into another form, with space group P-1 and 10.13 Å³ per atom, which is 16 meV per atom lower.", "Another structure of this formula, one built by analogy with a form of V₄O₇, in space group P-1 too, with much the same sites, lies 14 meV per atom below the crystal."]}, "run_times": {"this_property": ["r²SCAN+U single point with band energies, 6 runs (22 atoms, 448 k-points, spin-polarised): from 65 s (bands at 1 k-point) to 1.9 min (bands at 320 k-points) on 16 vCPUs (AMD EPYC), summing to 8.9 min.", "BoltzTraP2, band interpolation and Boltzmann transport (22 atoms, 7 bands, 635 irreducible k-points): 9 s on 4 vCPUs (AMD EPYC).", "Together these used 2.4 vCPU-hours."]}}